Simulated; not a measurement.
{"formula": "Lu2ZrO5", "space_group": "Cmcm", "property": "point defect", "of": {"defect": "interstitial H"}, "method": {"name": "r²SCAN supercell at one k-point, searched from several starting structures in PBEsol, corrected for its size, and set against HSE06's band edges", "program": "VASP 6.6.1, with our DFT code for the band edges and the permittivity, and pydefect 0.10.1 for the correction", "known_error": "Hydrogen's levels were 0.07 eV from measured ones on average in eight semiconductors, though in wide gaps it came out deep where a shallow state is also seen; formation energies were 0.5 eV off for Schottky and Frenkel pairs, nearly all in halides, and a like calculation of neutral oxygen vacancies was 0.8 eV off."}, "notes": ["Charges from +1 to −3 were calculated, in a supercell of 80 atoms whose images lie 10.8 Å apart. There, at one mean-value k-point, away from Γ, VASP relaxed 18 defect structures with PBEsol, and then, with r²SCAN, the best at each charge that the defect held. A relaxation stops, often at its first step in the second functional, once it is predicted to gain under 4 meV more in the first or 8 meV in the second, and that gain is counted. One that runs out of steps may have up to 50 meV left. The size correction (after Kumagai and Oba) uses a static permittivity of 9.3 to 15.4 by axis.", "A charge more negative than −1 would be unusual for this defect, and isn't counted. Its last electrons may be trapped on the host's atoms beside it. Whether a charge more negative than −1 is stable isn't known, since that turns on an energy that this method can't give.", "Only its likeliest places were calculated, so a lower one may have been missed. Only the nearest neighbours are listed, so longer bonds may be left out. HSE06 often makes so wide a gap too narrow, by a few tenths of an eV or, in the widest, by over 2 eV, so levels may lie further from one edge or both than is given, and one just inside the true gap may be missed. The edges' error also passes into the formation energies of charged states, and of those with a shallow or localised carrier.", "The remaining notes are on the crystal's structure and ground state.", "The gap in r²SCAN is typically 20 to 30% too narrow, by our tests."], "caution": "Some of these results are doubtful; see the notes after them.", "structure": {"cell": {"a": 4.059, "b": 10.937, "c": 10.772}, "sites": [["Lu", "8f", 0, 0.1397, 0.0641], ["Zr", "4c", 0, 0.8201, 0.25], ["O", "4c", 0, 0.2556, 0.25], ["O", "8f", 0, 0.0481, 0.6182], ["O", "8f", 0, 0.2948, 0.5828]], "relaxed_in": "r²SCAN", "starting_structure": "a calculated one, made by putting other elements into a structure from the Materials Project or the Crystallography Open Database and relaxing it with the learned potential PET-OMat"}, "values": {"host_band_gap_eV": 5.8, "stable_charges": [1, -1], "further_charges_may_be_stable": true, "transition_levels": [{"charges": "+1/-1", "above_valence_band_eV": 3.89, "below_conduction_band_eV": 1.91}], "formation_energy_with_fermi_level_at_valence_band_top_eV": {"+1": -2.15, "0": 2.58, "-1": 5.62}, "formation_energy_with_fermi_level_in_mid_gap_eV": 0.75, "growth_for_these_energies": {"favours_the_defect": "most", "chemical_potentials_from_elements_at_0_K_eV": {"H": -0.71}, "in_equilibrium_with": ["H₂ gas at 1000 K and 1 bar"]}}, "ground_state": {"method": "r²SCAN", "program": "our DFT code", "energy_above_hull_meV_per_atom": 37, "magnetic_order": "none"}, "notes_on_the_results": {"notes": ["Aligned by the mean electrostatic potential, HSE06's valence-band top lies 0.92 eV below r²SCAN's, and its conduction-band bottom 0.33 eV above r²SCAN's, whose gap is 4.55 eV with the supercell's settings. Unless it is said below, a deep level stays put while those edges move, so its depth changes by that edge's shift.", "The level (+1/−1) takes more than one electron at once (negative U), and there the charge 0 lies 0.84 eV higher.", "At a charge of +1, it has 1 O at 0.98 Å. At a charge of −1, it has 2 Zr at 2.09 to 2.13 Å and 1 O at 2.27 Å. At a charge of −3, it has 2 Zr at 2.13 Å and 1 O at 2.29 Å.", "The following capture's numbers are only for information, and aren't settled, since the energy of one of its two charges isn't. At a charge of −3 the defect can capture a hole from the valence-band top, which frees 5.62 eV. The atoms then move, by 6.7 amu^½ Å in mass-weighted distance, and give 1.14 eV to phonons, so the emission peaks at 4.48 eV. Of that relaxation, 0.04 eV is the correction for the cell's size, mostly for the ions' polarisation beyond it. The motion and its forces are only those within the cell. By the forces that set off that motion, the phonons' mean energy is 39 meV, and so the Huang–Rhys factor is 29. That makes the band 0.50 eV wide at half its height in the cold, and 0.62 eV at 300 K. The two states' parabolas cross 4.4 eV up, which is the classical barrier to capture without light. Any error in HSE06's gap passes into these energies. This capture is at the level (−2/−3), 5.62 eV above the valence-band top and 0.18 eV below the conduction-band bottom. That isn't among the levels above, since the state at a charge of −2 misses being stable by 0.12 eV where it comes nearest. In that state, with one unpaired electron and 69% of the atoms' spin on two Zr, it has 2 Zr at 1.96 to 2.01 Å and 1 O at 2.37 Å.", "These numbers aren't settled, and are only for information. With the Fermi level at the valence-band top, the formation energy came out at 11.49 eV at a charge of −2 and 17.11 eV at −3. Counted from the valence-band top, the runs put the level (−1/−3) at 5.74 eV.", "H₂ is taken as no richer than at 1000 K and 1 bar, and all else is at 0 K. Steam and hydrogen's other gaseous compounds are counted only as solids at 0 K, so in a crystal that hydrogen reduces easily the true formation energy is higher. With the Fermi level less than 2.15 eV above the valence-band top, or less than 0.18 eV below the conduction-band bottom, its energy is below zero, so it would form until it had pushed the Fermi level back."]}, "run_times": {"this_property": ["Our DFT code, r²SCAN single point (16 atoms, 48 k-points): 6 s on 4 vCPUs (AMD EPYC 9R45).", "Our DFT code, HSE06 single point with band energies (16 atoms, 24 k-points, bands at 3 k-points): 78 s on 16 vCPUs (AMD EPYC).", "Our DFT code, r²SCAN single point with band energies (16 atoms, 96 k-points, bands at 4 k-points): 17 s on 4 vCPUs (AMD EPYC).", "Our DFT code, r²SCAN DFPT Γ-point phonons, permittivity and Born charges with their ground state (16 atoms, 48 k-points, further k-points of its own for the field's response): 3.4 min on 4 vCPUs (Intel Xeon Platinum 8488C).", "pydefect, finite-size charge corrections, 22 runs: 2 to 3 s each on 4 vCPUs (AMD EPYC), summing to 62 s.", "Its runs, timed or not, include those on the perfect crystal, and any on an element, but not those behind its hull of competing phases."]}}